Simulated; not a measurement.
{"formula": "BaAg3Au2", "space_group": "P6/mmm", "property": "relaxed structure and formation energy", "method": {"name": "r²SCAN", "program": "dft", "known_error": "On alloys and other crystals with few anions or none in our tests, it missed measured formation enthalpies by 0.05 eV per atom and volumes by 1.5% on average. Its competing phases and elements may have used any of our builds. Put on one zero, their energies agreed within 0.13 meV per atom in nine of ten, but about one magnetic run in fifty ended in another state."}, "notes": ["A learned potential took the relaxation's first steps, and DFT finished it. No distortion of lower symmetry was looked for, except any that an order of spins or orbitals brings, so the crystal may be unstable against one.", "The values with spin–orbit coupling rest on a further run, with no atom moved. All the others leave it out.", "The hull is built from a list of measured and predicted phases of these elements, in the same method. Most of those were relaxed by a learned potential and then loosely by DFT, which in a few left the potential's cell as it was.", "In our tests the cohesive energies of 22 transition metals missed by 0.4 eV per atom on average, and a compound carries its elements' errors in proportion.", "The states at the Fermi level are averaged over about 0.1 eV.", "The formation energy is relative to bcc Ba, fcc Ag and fcc Au.", "Our list of phases has no other structure of this formula, so none was compared."], "structure": {"cell": {"a": 5.822, "c": 4.598}, "sites": [["Ba", "1a", 0, 0, 0], ["Ag", "3g", 0.5, 0, 0.5], ["Au", "2c", "1/3", "2/3", 0]], "relaxed_in": "r²SCAN", "before_relaxation": {"source": "a calculated one from the Open Quantum Materials Database", "space_group": "P6/mmm", "cell": {"a": 5.822, "c": 4.651}, "sites": [["Ba", "1a", 0, 0, 0], ["Ag", "3g", 0.5, 0, 0.5], ["Au", "2c", "1/3", "2/3", 0]]}}, "values": {"formation_energy_eV_per_atom": -0.354, "energy_above_hull_meV_per_atom": 55, "cohesive_energy_eV_per_atom": 3.27, "band_gap_eV": 0.0, "states_at_fermi_level_per_eV_per_atom": 0.49, "unenhanced_sommerfeld_coefficient_mJ_per_K2_per_mol_of_atoms": 1.16, "density_g_per_cm3": 10.52, "volume_Å3_per_atom": 22.5, "magnetic_order": "none", "formation_energy_with_spin_orbit_eV_per_atom": -0.352, "band_gap_with_spin_orbit_eV": 0.0, "states_at_fermi_level_with_spin_orbit_per_eV_per_atom": 0.49, "dimensions_of_bonding": 3, "is_polar": false, "nearest_neighbours_Å": {"Ag–Au": 2.85, "Ba–Au": 3.36}, "neighbours": {"Ba": "6 Au at 3.36 Å and 12 Ag at 3.71 Å", "Ag": "4 Au at 2.85 Å, 4 Ag at 2.91 Å and 4 Ba at 3.71 Å [icosahedron]", "Au": "6 Ag at 2.85 Å, 3 Ba at 3.36 Å and 3 Au at 3.36 Å"}, "lowest_mixture_of_other_formulas": [{"formula": "BaAu2", "space_group": "P6/mmm", "share_of_atoms": 0.5, "formation_energy_eV_per_atom": -0.816, "structure_is_from": "the Materials Project"}, {"formula": "Ag", "share_of_atoms": 0.5}], "energy_above_that_mixture_meV_per_atom": 55}, "notes_on_the_results": {"notes": ["No lower state came from starting with parallel spins. The first, coarse run had moments, which died in the relaxation."]}, "run_times": {"relaxation_and_ground_state": ["The learned potential PET-MAD, first guess at the structure, which DFT may not use (6 atoms): 12 s on 4 vCPUs (AMD EPYC).", "r²SCAN single point, 5 runs (6 atoms): from 8 s (288 k-points, light settings) to 15 s (891 k-points) on 4 vCPUs (AMD EPYC), summing to 57 s.", "r²SCAN relaxation, 2 runs (6 atoms, 5 steps): 7 s (392 k-points, spin-polarised) and 9 s (891 k-points) on 16 vCPUs (AMD EPYC).", "r²SCAN single point with band energies (6 atoms, 441 k-points, bands at 148 k-points): 15 s on 4 vCPUs (AMD EPYC).", "r²SCAN single point with density of states (6 atoms, 175 k-points, 1,400-point k-mesh for the density of states): 12 s on 4 vCPUs (AMD EPYC).", "r²SCAN+SOC single point with density of states (6 atoms, 175 k-points, 1,400-point k-mesh for the density of states): 17 s on 16 vCPUs (AMD EPYC).", "Together these used 15 vCPU-minutes."]}}